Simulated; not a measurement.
{"formula": "BaLa3(BO3)4", "space_group": "R32", "property": "relaxed structure and formation energy", "method": {"name": "r²SCAN", "program": "dft", "known_error": "On oxides and halides in our tests, it missed measured formation enthalpies by 0.07 eV per atom and volumes by 1% on average. Its competing phases and elements may have used one too. Put on one zero, their energies agreed within 0.13 meV per atom in nine of ten, but about one magnetic run in fifty ended in another state."}, "notes": ["A learned potential took the relaxation's first steps, and DFT finished it. No distortion of lower symmetry was looked for, except any that an order of spins or orbitals brings, so the crystal may be unstable against one.", "The hull is built from a list of measured and predicted phases of these elements, in the same method. Most of those were relaxed by a learned potential and then loosely by DFT, which in a few left the potential's cell as it was.", "The states at the Fermi level are averaged over about 0.1 eV.", "A label such as B1 counts that element's sites, in the structure's order.", "Our list of phases has no other structure of this formula, so none was compared.", "Without a U, r²SCAN can turn an insulating oxide or halide with moments into a metal.", "r²SCAN can give a metal moments that are too large, or that the real one lacks, and can choose the wrong order."], "caution": "Some of these results are doubtful; see the notes after them.", "structure": {"cell": {"a": 10.576, "c": 9.335}, "sites": [["Ba", "3a", 0, 0, 0], ["La", "9d", 0.5307, 0, 0], ["B", "3b", 0, 0, 0.5], ["B", "9e", 0.4672, 0, 0.5], ["O", "9e", 0.5976, 0, 0.5], ["O", "9e", 0.8695, 0, 0.5], ["O", "18f", 0.0058, 0.2039, 0.8199]], "relaxed_in": "r²SCAN", "before_relaxation": {"source": "a calculated one from the Alexandria database", "space_group": "R32", "cell": {"a": 10.632, "c": 9.419}, "sites": [["Ba", "3a", 0, 0, 0], ["La", "9d", 0.5325, 0, 0], ["B", "3b", 0, 0, 0.5], ["B", "9e", 0.4657, 0, 0.5], ["O", "9e", 0.5966, 0, 0.5], ["O", "9e", 0.8693, 0, 0.5], ["O", "18f", 0.0041, 0.2038, 0.8174]]}}, "values": {"formation_energy_eV_per_atom": -3.072, "energy_above_hull_meV_per_atom": 106, "cohesive_energy_eV_per_atom": 6.71, "band_gap_eV": 0.0, "states_at_fermi_level_per_eV_per_atom": 0.54, "unenhanced_sommerfeld_coefficient_mJ_per_K2_per_mol_of_atoms": 1.28, "density_g_per_cm3": 4.35, "volume_Å3_per_atom": 15.07, "magnetic_order": "ferromagnetic", "kind_of_order_is_decided_in_this_method": false, "net_moment_μB_per_formula_unit": 1.0, "dimensions_of_bonding": 3, "is_polar": false, "nearest_neighbours_Å": {"B–O": 1.37, "La–O": 2.37, "Ba–O": 2.71}, "neighbours": {"Ba": "6 O at 2.71 Å [BaO₆ trigonal prism; 6 more O at 3.58 Å]", "La": "6 O (2 at 2.37, 2 at 2.45 and 2 at 2.46 Å) [LaO₆ octahedron, angles 72 to 106°]", "B1 and B2": "3 O at 1.37 to 1.38 Å", "O1 and O2": "1 B at 1.38 Å and 2 La at 2.45 to 2.46 Å", "O3": "1 B at 1.37 Å, 1 La at 2.37 Å and 1 Ba at 2.71 Å"}, "shortest_distances_of_other_pairs_Å": {"La–La": 3.99}, "lowest_mixture_of_other_formulas": [{"formula": "LaBO3", "space_group": "Pnma", "share_of_atoms": 0.75, "formation_energy_eV_per_atom": -3.343, "structure_is_from": "the Materials Project"}, {"formula": "Ba3(BO3)2", "space_group": "C2/c", "share_of_atoms": 0.138, "formation_energy_eV_per_atom": -3.026, "structure_is_from": "our own calculations"}, {"formula": "BaB2O4", "space_group": "P2_1/c", "share_of_atoms": 0.087, "formation_energy_eV_per_atom": -2.903, "structure_is_from": "our own calculations"}, {"formula": "O2", "space_group": "C2/m", "share_of_atoms": 0.025, "formation_energy_eV_per_atom": -0.028, "structure_is_from": "the Materials Project"}], "energy_above_that_mixture_meV_per_atom": 106}, "notes_on_the_results": {"notes": ["Through its 6 O, Ba shares corners with 6 La and 6 B. Through its 6 O, La shares edges with 2 La, and corners with 2 Ba and 6 B. Through its 3 O, B1 shares corners with 6 La. Through its 3 O, B2 shares corners with 2 Ba and 4 La.", "The formation energy is relative to bcc Ba, double hcp La, α-rhombohedral B and O₂ molecules.", "The magnetic order is undecided, since a rougher run with opposed spins, which are slight within the atomic spheres, ended near or below parallel spins and wasn't followed up.", "Its Fermi level lies about 0.2 eV below a gap of about 4.7 eV, with 1 hole between them for every 20 atoms. A functional without exact exchange, or a high symmetry, can spread out a carrier that the real crystal traps."]}, "run_times": {"relaxation_and_ground_state": ["The learned potential PET-MAD, first guess at the structure, which DFT may not use (20 atoms): 19 s on 4 vCPUs (AMD EPYC).", "r²SCAN single point, 5 runs (20 atoms): from 19 s (80 k-points, light settings) to 34 s (80 k-points, spin-polarised, light settings) on 4 vCPUs, summing to 2.3 min.", "r²SCAN single point, 8 runs: from 8 s (20 atoms, 100 k-points, spin-polarised, light settings) to 24 s (20 atoms, 325 k-points, spin-polarised) on 16 vCPUs (AMD EPYC), summing to 2.4 min.", "r²SCAN relaxation, 2 runs (20 atoms, 144 k-points): 11 s (4 steps) and 23 s (spin-polarised, 6 steps) on 16 vCPUs (AMD EPYC).", "r²SCAN single point with band energies, 2 runs (20 atoms, 325 k-points, spin-polarised): 33 s (bands at 3 k-points) and 56 s (bands at 94 k-points) on 16 vCPUs (AMD EPYC).", "Together these used 81 vCPU-minutes."]}}